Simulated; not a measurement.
{"formula": "LuNiSi3", "space_group": "Cmmm", "property": "sound speeds, the Debye temperature, and rough estimates of the thermal conductivity", "method": {"name": "Christoffel's equation for sound, starting from the crystal as relaxed in vdW-DF-cx", "program": "VASP 6.6.1", "run_in": "vdW-DF-cx", "by_quantity": ["Debye temperature, longitudinal speed of sound, transverse speed of sound: vdW-DF-cx, from the elastic constants"], "in_general": "The elastic constants, from strained cells in the ground state's own method, give the speeds and the Debye temperature. Cahill's model gives the conductivity of a glass, and Slack's formula a rough one for the crystal, with no scattering calculated and the anharmonicity guessed from Poisson's ratio. In our test on 51 measured crystals, with r²SCAN's elastic constants, Slack's was typically off by a factor of 2.6, either way. The ground state's own program gives the stresses. Our own scripts fit the elastic constants to them, and apply the published formulas."}, "caution": "Some of these results are doubtful; see the notes after them.", "structure": {"cell": {"a": 3.878, "b": 20.776, "c": 3.863}, "sites": [["Lu", "4i", 0, 0.1695, 0], ["Ni", "4j", 0, 0.3883, 0.5], ["Si", "4i", 0, 0.4434, 0], ["Si", "4j", 0, 0.0567, 0.5], ["Si", "4j", 0, 0.2818, 0.5]], "relaxed_in": "vdW-DF-cx", "starting_structure": "a calculated one, made by putting other elements into a structure from the Materials Project or the Crystallography Open Database and relaxing it with the learned potential PET-OMat"}, "values": {"longitudinal_sound_speed_of_a_polycrystal_in_km/s": 6.06, "shear_sound_speed_of_a_polycrystal_in_km/s": 3.6, "Debye_mean_of_the_sound_speeds_in_km/s": 3.98, "highest_sound_speed_in_any_direction_in_km/s": 6.8, "lowest_sound_speed_in_any_direction_in_km/s": 3.43, "acoustic_impedance_of_a_polycrystal_in_MRayl": 41.1, "Debye_temperature_from_the_elastic_constants_in_K": 474, "least_lattice_thermal_conductivity_at_300_K_by_Cahill's_model_in_W/(m_K)": 1.02, "lattice_thermal_conductivity_at_300_K_by_Slack's_formula_in_W/(m_K)": null}, "notes_on_the_results": {"notes": ["Sound, from the elastic constants by VASP's vdW-DF-cx: in a polycrystal 6.06 km/s lengthwise and 3.60 in shear, from a bulk modulus of 132 GPa, a shear modulus of 88.0 GPa and a density of 6.79 g/cm³. Its acoustic impedance is 41.1 MRayl.", "The three waves' speeds in km/s are 6.04, 3.70 and 3.44 along a; 6.80, 3.70 and 3.43 along b; 5.70, 3.44 and 3.43 along c. Over all directions they range from 3.43 to 6.80.", "Debye temperature: 474 K, from a mean speed of 3.98 km/s, which is over the single crystal's directions and weights the slowest waves most.", "Cahill's model gives 1.02 W/(m K) at 300 K for the conductivity that its lattice would have as a glass, which is roughly the least that it could have.", "In vdW-DF-cx it is a metal, whose electrons carry and scatter heat, so Slack's estimate is left out.", "A strain moves atoms by up to 0.06 Å, so a constant may depend on the strain's size."]}, "run_times": {"this_calculation": ["The learned potential PET-OMat, finite-difference Hessian to precondition DFT's relaxation, 7 runs (10 atoms): 10 to 14 s each on 4 vCPUs (AMD EPYC), summing to 78 s.", "VASP, vdW-DF-cx relaxation in a fixed cell for the elastic constants, 7 runs (10 atoms, 15×15×15 k-mesh): from 51 min (3 steps) to 4.1 h (4 steps) on 16 vCPUs (AMD EPYC), summing to 18 h.", "VASP, vdW-DF-cx single point for the elastic constants (10 atoms, 15×15×15 k-mesh): 75 min on 16 vCPUs (AMD EPYC).", "Together these used 308 vCPU-hours."]}}